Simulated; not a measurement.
{"film": "amorphous Si₃N₄", "gas": "HCl", "bond": "Si–N", "reaction": "Si–N + HCl → Si–Cl + H–N", "method": "Plane-wave PAW DFT in VASP 6.6.1, at Γ, in fixed periodic cells with one molecule and no spin. The learned potential PET-MAD, with D3(BJ), proposed paths from each bond's roomiest sides, chose the bonds that DFT repeats, and chose the optimiser's steps. r²SCAN+rVV10 converged every minimum and saddle on its own forces at 400 eV, and relaxed down both sides of each saddle. Vibrations, and the energies that an outcome or a doubt quotes, are also at those settings. The other energies are single points at those structures, at 600 eV and with harder PAW datasets for most non-metals, in r²SCAN+rVV10, r²SCAN, rev-vdW-DF2 and PBE0-D3(BJ), of which the last three may prefer other structures. The top and the products were also tried as a triplet and with opposed spins, in r²SCAN+rVV10.", "cells": "The film is modelled by 6 periodic cells, with no surface, which were chosen from 32 for a low energy, a wide gap and few dangling bonds. First learned NEP potentials quenched them from the melt at a median of about 20 K/ps and a chosen density, with springs against gas molecules, and the learned PET-MAD-S 1.6 annealed those. r²SCAN, in an earlier build of our DFT code, then aged each by keeping whichever of over 100 local disturbances lowered it, and r²SCAN+rVV10 relaxed it to zero stress. This record uses 3 of them, with their atoms relaxed again in VASP.", "atoms_in_a_cell": {"N": 64, "Si": 48}, "check_against_measurements": "These reactions missed our check against the literature, which is thin, and covers only H₂O and H₂ at Si–O, Ge–O, Si–Si and Si–N. With zero-point energies, r²SCAN+rVV10's lowest energies of reaction were 0.5 to 1.6 eV under four measured enthalpies, in silica, a sodium silicate and amorphous silicon, with one sign right. That mean error of 1.1 eV, or 530% of their size, misses both our first mark of 35% and the looser 0.3 eV that replaced it. Looking afterwards, we found each measured value between our lowest and typical ones, so these quickly made cells' most strained bonds are probably weaker than those that such measurements see. Only two of three measured orders were right, as H₂ came out harder to free from silicon than from its nitride. Two barriers met their mark of 25% on average, which says little: H₂'s release from silicon was 36% too high, and SiO₂'s typical barrier for H₂O matched a value that a model only extrapolates from the growth of cracks.", "known_errors": "In 14 such reactions of small molecules, all four functionals put the top too low against CCSD(T), by 0.16 to 0.23 eV on average (12 to 18%). So their agreement doesn't bound the error, and a rate may be 10³ to 10⁴ times too high at 25 °C, though tunnelling would raise the true one. Their energies of reaction were 0.03 to 0.05 eV off (4 to 8%). At 26 bonds in films, none of them a sulphide or selenide, our second DFT code agreed in r²SCAN+rVV10 to about 0.01 eV (1 to 2%). So did a 2×2×2 mesh, but for In₂O₃ and silicon's Si–Si, where it was 0.05 to 0.08 eV higher (3 to 13%). The search can miss the molecule's lowest pose near a bond, which leaves a barrier too low. The rest is by the learned potential. In a cell twice as wide, tops moved by 0.05 eV on average (3%) and products by 0.08 eV (13%), mostly down. The choice of random bonds leaves a typical value unsure by about 0.2 eV (11% of a top, and 27% of an energy of reaction), and a lowest value depends on these cells' few most strained bonds. In eight cases of silicon's compounds with no metal, a search with twice the effort moved no lowest or median top or energy of reaction by over 0.07 eV (7% of their mean size).", "definitions": "The molecule H–Y splits across one of the film's bonds M–X, to give M–Y and X–H. Here M is Si, X is N, and Y is the molecule's Cl. Energies over the free gas include the strain of making room in a cell of fixed volume, which a surface would spare, and which can outweigh the bonds' own energies in a dense film or for a large molecule. The molecule reacts alone, inside the film. A second molecule, a surface, a charge or a radical can lower the barrier greatly. Other reactions, as where H goes to an atom that isn't bonded to M, weren't searched, and may be easier or end lower. These products too may lie lower once they have moved further apart. The top is the path's highest saddle, and the barrier counts from the lowest minimum found before it, which is usually the intact molecule near the bond or bound to M. Its way through the film to that minimum isn't included, and may be the slower step. The potential also proposed other forms of the molecule and of the products near the path's two ends, and the ways between those and the path weren't followed. The energy of reaction is that of the products' lowest form found. Where the film relaxed lower once the gas was taken away, energies count from that. Rates are for one bond, by harmonic transition-state theory, with no tunnelling or back reaction. Only the molecule, M, X and X's own H vibrate, none more softly than 60 cm⁻¹. A prefactor goes with the barrier as given, and so holds the zero-point term. The rate at 1 bar is the rate once there times the chance that a molecule is there, in equilibrium with an ideal gas, and free energies have each gas at 1 bar. The film needn't last at these temperatures.", "search": "The cells have 581 such bonds. The potential searched 24 at random, and 24 more whose tops or products were their cell's lowest in a quicker look at the rest. At the random ones it found the molecule falling apart once it was put there at 8, products that didn't last at 8, the molecule splitting at another bond first at 3, other bonds reacting too or instead at 3 and no path at 2. Those counts aren't DFT's.", "summary_eV": {"the lowest top over the free gas": {"note": "Of the 7 bonds studied, the molecule splits at another bond first at 5 and falls apart with no barrier once it's put there at 2. The lowest start with no barrier lies about 1.3 eV over the free gas, in r²SCAN+rVV10."}, "the barrier at the bond with the lowest top": {"note": "Of the 7 bonds studied, the molecule splits at another bond first at 5 and falls apart with no barrier once it's put there at 2."}, "the lowest energy of reaction": {"r²SCAN+rVV10": -0.13, "r²SCAN": 0.27, "rev-vdW-DF2": -0.08, "PBE0-D3(BJ)": -0.36, "note": "M and X stay bonded."}, "a typical top over the free gas": {"note": "Of the 3 typical bonds studied, the molecule splits at another bond first at 3."}, "a typical barrier": {"note": "Of the 3 typical bonds studied, the molecule splits at another bond first at 3."}, "a typical energy of reaction": {"r²SCAN+rVV10": 2.14, "r²SCAN": 2.5, "rev-vdW-DF2": 2.17, "PBE0-D3(BJ)": 1.72, "note": "It's over 3 bonds. The potential found a path of this reaction's own at only 8 of 24 random bonds. M and X stay bonded at 2 of them."}}, "methods_agree_on": {"the sign of the lowest energy of reaction": false, "the sign of a typical energy of reaction": true, "the order of their energies of reaction": true}, "bonds": [{"cell": 1, "atoms_M_and_X": [89, 5], "chosen_for": "being typical", "outcome": "By DFT, the molecule splits at another bond first, so only these products are given, as DFT relaxed them from the potential's. M and X stay bonded in the products.", "over_the_free_gas_and_the_bare_film_eV": {"products": {"r²SCAN+rVV10": 1.66, "r²SCAN": 2.0, "rev-vdW-DF2": 1.74, "PBE0-D3(BJ)": 1.22}}, "r²SCAN+rVV10": {"zero-point_energies_to_add_eV": {"products": 0.19}, "bare_film": {"M's_neighbours_Å": "N 1.65, N 1.74, N 1.75, N 1.77", "X's_neighbours_Å": "Si 1.63, Si 1.65", "angles_at_X_from_M_degrees": [129], "distances_Å": {"M–X": 1.65}, "Bader_charges": {"M": 3.11, "X": -2.23}, "gap_at_Γ_eV": {"r²SCAN+rVV10": 3.42, "PBE0-D3(BJ)": 5.17}}, "products": {"distances_Å": {"M–X": 1.72, "M–Y": 2.23, "Y–H": 2.37, "X–H": 1.01}, "Bader_charges": {"M": 3.13, "X": -1.98, "Y": -0.81, "H": 0.42}, "Y's_neighbours_Å": "Si 2.23, Si 2.24, Si 2.48", "other_bonds_changed": {"made": {"Si–Cl(Y)": 2}}, "gap_at_Γ_eV": {"r²SCAN+rVV10": 3.37, "PBE0-D3(BJ)": 5.11}}, "atoms_about_M_in_the_products_Å": "Si(M) 0.00 0.00 0.00; N(X) 0.70 1.43 0.65; N -1.42 0.21 -0.96; N 0.15 -1.57 0.73; N 1.11 -0.04 -1.40; Cl(Y) -1.52 0.24 1.62; H(H) 0.00 1.99 1.12; Si 0.64 -1.41 -2.37; Si -1.56 1.71 -1.78; Si 1.38 1.58 -2.08; Si 2.24 2.03 0.92; N -0.03 2.54 -1.99; N 0.50 0.11 3.48; N 3.41 0.78 0.83; N 2.67 2.43 -1.24; Si -1.09 0.94 3.70; Si -0.74 3.82 -0.99; N -0.28 4.06 0.68; N 2.35 2.29 2.67; N -4.16 0.52 0.86; Si 1.24 1.66 3.74; N -0.37 2.56 3.47; Si -3.58 1.52 2.16; N -2.81 0.93 3.57; Si -0.51 4.00 2.39", "rates": {"25 °C": {"free_energy_of_reaction_eV": 2.31}, "400 °C": {"free_energy_of_reaction_eV": 2.94}, "900 °C": {"free_energy_of_reaction_eV": 3.76}}}}, {"cell": 1, "atoms_M_and_X": [97, 50], "chosen_for": "low products", "outcome": "By the potential, the molecule splits at another bond first, so only these products are given, as DFT relaxed them from the potential's. M and X stay bonded in the products.", "over_the_free_gas_and_the_bare_film_eV": {"products": {"r²SCAN+rVV10": -0.13, "r²SCAN": 0.27, "rev-vdW-DF2": -0.08, "PBE0-D3(BJ)": -0.36}}, "r²SCAN+rVV10": {"zero-point_energies_to_add_eV": {"products": 0.18}, "bare_film": {"M's_neighbours_Å": "N 1.66, N 1.72, N 1.78, N 1.86", "X's_neighbours_Å": "Si 1.66, Si 1.71, Si 1.76", "angles_at_X_from_M_degrees": [113, 121], "distances_Å": {"M–X": 1.66}, "Bader_charges": {"M": 3.05, "X": -2.33}, "gap_at_Γ_eV": {"r²SCAN+rVV10": 3.42, "PBE0-D3(BJ)": 5.17}}, "products": {"distances_Å": {"M–X": 1.77, "M–Y": 2.08, "Y–H": 2.21, "X–H": 1.03}, "Bader_charges": {"M": 3.04, "X": -2.08, "Y": -0.79, "H": 0.48}, "Y's_neighbours_Å": "Si 2.08", "other_bonds_changed": {"made": {"N–Si": 1}}, "gap_at_Γ_eV": {"r²SCAN+rVV10": 3.56, "PBE0-D3(BJ)": 5.3}}, "atoms_about_M_in_the_products_Å": "Si(M) 0.00 0.00 0.00; N -0.05 1.08 1.38; N(X) 0.96 0.92 -1.18; N -1.06 -1.37 -0.47; Cl(Y) 1.65 -1.22 0.39; N -1.76 1.17 -0.37; H(H) 1.88 0.47 -1.02; Si -2.42 -0.42 -0.11; Si -1.60 1.95 1.32; N -2.43 -0.54 1.65; Si 1.37 1.26 2.34; Si 0.67 0.61 -3.02; N -0.85 0.02 -3.05; Si 1.19 2.64 -1.33; N 2.95 1.07 1.54; N -0.34 3.40 -1.12; N 1.99 -0.54 -3.00; N 0.69 -3.57 -1.00; Si 3.67 1.77 0.14; N 3.94 0.52 -1.06; N 1.06 2.52 -3.08; N 2.72 3.03 -0.72; Si 3.58 0.02 -2.70; N 3.23 -1.49 2.85; N 2.17 -3.76 1.62", "rates": {"25 °C": {"free_energy_of_reaction_eV": 0.51}, "400 °C": {"free_energy_of_reaction_eV": 1.14}, "900 °C": {"free_energy_of_reaction_eV": 1.95}}}}, {"cell": 1, "atoms_M_and_X": [112, 32], "chosen_for": "being typical", "outcome": "By DFT, the molecule splits at another bond first, so only these products are given, as DFT relaxed them from the potential's.", "over_the_free_gas_and_the_bare_film_eV": {"products": {"r²SCAN+rVV10": 1.24, "r²SCAN": 1.58, "rev-vdW-DF2": 1.38, "PBE0-D3(BJ)": 0.83}}, "r²SCAN+rVV10": {"zero-point_energies_to_add_eV": {"products": 0.18}, "bare_film": {"M's_neighbours_Å": "N 1.69, N 1.79, N 1.80, N 1.91", "X's_neighbours_Å": "Si 1.72, Si 1.72, Si 1.80", "angles_at_X_from_M_degrees": [100, 135], "distances_Å": {"M–X": 1.8}, "Bader_charges": {"M": 3.03, "X": -2.29}, "gap_at_Γ_eV": {"r²SCAN+rVV10": 3.42, "PBE0-D3(BJ)": 5.17}}, "products": {"distances_Å": {"M–X": 3.61, "M–Y": 2.18, "Y–H": 2.53, "X–H": 1.02}, "Bader_charges": {"M": 3.02, "X": -1.97, "Y": -0.79, "H": 0.44}, "Y's_neighbours_Å": "Si 2.18", "other_bonds_changed": {"made": {"N–Si(M)": 1, "N–Si": 1}}, "gap_at_Γ_eV": {"r²SCAN+rVV10": 3.59, "PBE0-D3(BJ)": 5.34}}, "atoms_about_M_in_the_products_Å": "Si(M) 0.00 0.00 0.00; N 1.13 1.24 0.29; N -1.47 -0.38 0.87; N -0.77 0.81 -1.62; N 0.56 -1.28 -1.40; Cl(Y) 1.00 -0.88 1.73; Si 0.38 0.04 -2.62; Si -2.65 0.85 0.52; Si -1.48 -2.03 1.41; Si 1.52 2.23 -1.04; N -0.34 -3.02 0.52; Si 2.12 -2.33 -1.46; N(X) 2.76 -2.33 0.08; H(H) 2.15 -2.87 0.69; Si 3.60 -1.29 1.17; N 3.19 -1.47 -2.38; N 1.14 -3.80 -1.64; N 1.01 -1.06 4.34; N 3.25 -2.30 2.55; Si 0.11 -4.63 1.07; Si 2.42 -1.96 4.02; N 5.21 -1.32 0.41; N 1.63 -5.29 0.53", "rates": {"25 °C": {"free_energy_of_reaction_eV": 1.87}, "400 °C": {"free_energy_of_reaction_eV": 2.49}, "900 °C": {"free_energy_of_reaction_eV": 3.29}}}}, {"cell": 2, "atoms_M_and_X": [103, 58], "chosen_for": "being typical", "outcome": "By DFT, the molecule splits at another bond first, so only these products are given, as DFT relaxed them from the potential's. M and X stay bonded in the products.", "over_the_free_gas_and_the_bare_film_eV": {"products": {"r²SCAN+rVV10": 3.54, "r²SCAN": 3.92, "rev-vdW-DF2": 3.39, "PBE0-D3(BJ)": 3.11}}, "r²SCAN+rVV10": {"zero-point_energies_to_add_eV": {"products": 0.19}, "bare_film": {"M's_neighbours_Å": "N 1.68, N 1.70, N 1.70, N 1.73", "X's_neighbours_Å": "Si 1.68, Si 1.70, Si 1.75", "angles_at_X_from_M_degrees": [126, 137], "distances_Å": {"M–X": 1.68}, "Bader_charges": {"M": 3.11, "X": -2.33}, "gap_at_Γ_eV": {"r²SCAN+rVV10": 3.53, "PBE0-D3(BJ)": 5.2}}, "products": {"distances_Å": {"M–X": 1.82, "M–Y": 2.55, "Y–H": 2.31, "X–H": 1.04}, "Bader_charges": {"M": 3.09, "X": -2.01, "Y": -0.79, "H": 0.43}, "Y's_neighbours_Å": "Si 2.25, Si 2.48", "other_bonds_changed": {"made": {"Si–Cl(Y)": 2}}, "gap_at_Γ_eV": {"r²SCAN+rVV10": 3.42, "PBE0-D3(BJ)": 5.09}}, "atoms_about_M_in_the_products_Å": "Si(M) 0.00 0.00 0.00; N 0.26 -1.27 1.08; N 0.93 -0.80 -1.17; N -1.69 -0.05 -0.33; N(X) 1.15 1.34 0.43; H(H) 1.37 1.66 -0.53; Si 1.16 -2.17 -0.14; Cl(Y) -0.79 2.11 -1.19; Si -0.56 -1.37 2.58; Si 0.64 2.92 1.28; Si 2.87 1.43 1.05; N -0.47 2.30 2.49; N 1.27 1.27 -3.14; N 4.02 0.63 0.03; N -0.09 4.07 0.27; N -1.88 1.61 -3.36; Si -0.22 2.10 -3.60; N 2.38 3.15 1.41; Si 0.16 4.13 -1.51; Si -1.79 4.37 0.18; N 0.08 3.72 -3.18", "rates": {"25 °C": {"free_energy_of_reaction_eV": 4.19}, "400 °C": {"free_energy_of_reaction_eV": 4.83}, "900 °C": {"free_energy_of_reaction_eV": 5.66}}}}, {"cell": 2, "atoms_M_and_X": [109, 26], "chosen_for": "a low top", "outcome": "Once put beside the bond, the molecule falls apart with no barrier. It was let go from a structure that the potential had relaxed with the molecule held together, which is no minimum, and which r²SCAN+rVV10 at 400 eV puts about 2.6 eV over the free gas. M and X stay bonded in the products.", "over_the_free_gas_and_the_bare_film_eV": {"products": {"r²SCAN+rVV10": 1.59, "r²SCAN": 1.97, "rev-vdW-DF2": 1.64, "PBE0-D3(BJ)": 1.2}}, "r²SCAN+rVV10": {"zero-point_energies_to_add_eV": {"products": 0.19}, "bare_film": {"M's_neighbours_Å": "N 1.71, N 1.72, N 1.74, N 1.74", "X's_neighbours_Å": "Si 1.69, Si 1.69, Si 1.74", "angles_at_X_from_M_degrees": [91, 124], "distances_Å": {"M–X": 1.74}, "Bader_charges": {"M": 3.08, "X": -2.32}, "gap_at_Γ_eV": {"r²SCAN+rVV10": 3.53, "PBE0-D3(BJ)": 5.2}}, "products": {"distances_Å": {"M–X": 1.92, "M–Y": 2.2, "Y–H": 2.24, "X–H": 1.03}, "Bader_charges": {"M": 3.08, "X": -2.06, "Y": -0.77, "H": 0.44}, "Y's_neighbours_Å": "Si 2.20", "gap_at_Γ_eV": {"r²SCAN+rVV10": 3.47, "PBE0-D3(BJ)": 5.14}}, "atoms_about_M_in_the_products_Å": "Si(M) 0.00 0.00 0.00; N -1.67 0.34 -0.19; N -0.07 -1.75 0.12; N 0.75 0.78 -1.40; N(X) 1.65 -0.33 0.93; Cl(Y) -0.20 1.43 1.66; H(H) 1.36 -0.16 1.90; Si 1.46 -2.03 0.76; Si 1.27 2.30 -0.74; Si -2.75 -0.33 0.97; Si -2.37 0.48 -1.72; N 2.29 2.11 0.60; Si 3.05 0.63 0.72; N -0.12 3.23 -0.53; N -2.13 -0.55 2.61; N 2.90 -2.46 -0.19; N 3.80 0.38 -0.76; N 1.95 -2.67 2.24; Si 2.13 2.90 2.09; Si -1.93 0.74 3.79; N 3.81 0.39 2.24; N -2.19 2.34 3.19; N 2.00 2.00 3.63; N -0.39 0.76 4.55; N 1.96 -0.70 4.20; Si 2.98 0.60 3.77", "rates": {"25 °C": {"free_energy_of_reaction_eV": 2.24}, "400 °C": {"free_energy_of_reaction_eV": 2.88}, "900 °C": {"free_energy_of_reaction_eV": 3.71}}}}, {"cell": 3, "atoms_M_and_X": [89, 36], "chosen_for": "a low top", "outcome": "By DFT, the molecule splits at another bond first, so only these products are given, as DFT relaxed them from the potential's. M and X stay bonded in the products.", "over_the_free_gas_and_the_bare_film_eV": {"products": {"r²SCAN+rVV10": 1.39, "r²SCAN": 1.77, "rev-vdW-DF2": 1.4, "PBE0-D3(BJ)": 1.04}}, "r²SCAN+rVV10": {"zero-point_energies_to_add_eV": {"products": 0.18}, "bare_film": {"M's_neighbours_Å": "N 1.70, N 1.71, N 1.74, N 1.77", "X's_neighbours_Å": "Si 1.77, Si 1.78, Si 1.81", "angles_at_X_from_M_degrees": [108, 123], "distances_Å": {"M–X": 1.77}, "Bader_charges": {"M": 3.1, "X": -2.28}, "gap_at_Γ_eV": {"r²SCAN+rVV10": 3.24, "PBE0-D3(BJ)": 4.89}}, "products": {"distances_Å": {"M–X": 1.91, "M–Y": 2.62, "Y–H": 2.24, "X–H": 1.04}, "Bader_charges": {"M": 3.06, "X": -2.06, "Y": -0.74, "H": 0.5}, "gap_at_Γ_eV": {"r²SCAN+rVV10": 2.97, "PBE0-D3(BJ)": 4.62}}, "atoms_about_M_in_the_products_Å": "Si(M) 0.00 0.00 0.00; N -1.28 -0.33 1.05; N 1.31 0.62 0.94; N 0.43 -1.58 -0.57; N(X) -0.37 1.68 -0.82; H(H) -0.44 1.45 -1.83; Cl(Y) -1.86 -0.27 -1.83; Si -1.46 0.81 2.29; Si 1.47 -1.52 -1.91; Si -2.11 2.09 -0.19; Si -0.79 -2.77 -1.04; N -1.57 2.33 1.47; Si 0.77 3.15 -0.92; N -2.27 -2.64 -0.17; N -3.56 1.11 -0.23; Si 1.50 0.25 -3.65; N 0.86 1.71 -3.50; N -1.16 -2.79 -2.68; N 0.31 4.23 0.39; Si -1.01 -1.65 -4.00; N -2.56 3.61 -0.87; N 0.16 3.95 -2.31; N -1.83 2.62 -3.45; Si -4.41 0.53 -1.74; Si -0.14 2.96 -3.74; N -1.48 0.03 -4.63; Si -2.64 1.24 -4.18; N -3.88 0.28 -3.44", "rates": {"25 °C": {"free_energy_of_reaction_eV": 2.02}, "400 °C": {"free_energy_of_reaction_eV": 2.65}, "900 °C": {"free_energy_of_reaction_eV": 3.46}}}}, {"cell": 3, "atoms_M_and_X": [100, 28], "chosen_for": "a low top", "outcome": "Once put beside the bond, the molecule falls apart with no barrier. It was let go from a structure that the potential had relaxed with the molecule held together, which is no minimum, and which r²SCAN+rVV10 at 400 eV puts about 1.3 eV over the free gas. M and X stay bonded in the products.", "over_the_free_gas_and_the_bare_film_eV": {"products": {"r²SCAN+rVV10": -0.06, "r²SCAN": 0.33, "rev-vdW-DF2": 0.02, "PBE0-D3(BJ)": -0.32}}, "r²SCAN+rVV10": {"zero-point_energies_to_add_eV": {"products": 0.2}, "bare_film": {"M's_neighbours_Å": "N 1.65, N 1.72, N 1.72, N 1.88", "X's_neighbours_Å": "Si 1.65, Si 1.72, Si 1.78", "angles_at_X_from_M_degrees": [118, 132], "distances_Å": {"M–X": 1.65}, "Bader_charges": {"M": 3.07, "X": -2.32}, "gap_at_Γ_eV": {"r²SCAN+rVV10": 3.24, "PBE0-D3(BJ)": 4.89}}, "products": {"distances_Å": {"M–X": 1.76, "M–Y": 2.16, "Y–H": 2.4, "X–H": 1.02}, "Bader_charges": {"M": 3.07, "X": -2.03, "Y": -0.76, "H": 0.42}, "Y's_neighbours_Å": "Si 2.16", "gap_at_Γ_eV": {"r²SCAN+rVV10": 3.27, "PBE0-D3(BJ)": 4.93}}, "atoms_about_M_in_the_products_Å": "Si(M) 0.00 0.00 0.00; N(X) 1.51 0.84 0.35; N -1.25 -1.24 -0.07; N 0.89 -0.75 -1.36; N -1.27 1.29 -0.67; Cl(Y) -0.39 -0.03 2.12; H(H) 1.26 1.42 1.14; Si -2.41 -0.20 -0.62; Si -0.59 -2.79 -0.29; Si 1.95 -1.94 -0.85; Si 1.19 0.11 -2.75; Si 3.08 0.07 0.87; Si 2.47 1.99 -0.67; N 1.92 1.52 -2.23; N 3.26 -1.53 0.20; N 0.45 2.68 2.53; N 2.77 0.58 2.48; N 1.81 3.35 0.27; Si 1.77 1.77 3.27; Si 0.53 3.89 1.25; N 3.96 1.27 -0.05; N 1.07 -2.15 3.57; N -1.23 -0.89 4.84", "rates": {"25 °C": {"free_energy_of_reaction_eV": 0.6}, "400 °C": {"free_energy_of_reaction_eV": 1.22}, "900 °C": {"free_energy_of_reaction_eV": 2.04}}}}], "run_times": ["r²SCAN+rVV10 relaxation of the film alone, in VASP, 3 runs (112 atoms): 123 to 144 s each on 16 vCPUs (AMD EPYC).", "a search for the reaction's paths with the learned potential PET-MAD and D3(BJ), 3 runs (114 atoms): 10,105 to 11,042 s each on 8 vCPUs (AMD EPYC).", "r²SCAN+rVV10 search for the saddle and its two sides, in VASP, with the learned potential PET-MAD choosing the steps, 6 runs (114 atoms): 327 to 1,663 s each on 16 vCPUs (AMD EPYC, Intel Xeon).", "r²SCAN+rVV10 relaxation of the products, in VASP, with the learned potential PET-MAD choosing the steps, 7 runs (114 atoms): 127 to 273 s each on 16 vCPUs (AMD EPYC).", "single points in r²SCAN+rVV10, then rev-vdW-DF2, then r²SCAN, then PBE0-D3(BJ), in VASP, 11 runs (2 to 114 atoms): 176 to 1,208 s each on 16 vCPUs (AMD EPYC, Intel Xeon).", "r²SCAN+rVV10 vibrations of the reacting atoms, by finite differences, in VASP, 14 runs (112 to 114 atoms): 391 to 1,134 s each on 16 vCPUs (AMD EPYC, Intel Xeon).", "r²SCAN+rVV10 single points with no spin, opposed spins and as a triplet, in VASP, 7 runs (114 atoms): 308 to 779 s each on 16 vCPUs (AMD EPYC, Intel Xeon).", "r²SCAN+rVV10 relaxation of the film once the gas is taken out, in VASP, with the learned potential PET-MAD choosing the steps, 7 runs (112 atoms): 164 to 296 s each on 16 vCPUs (AMD EPYC, Intel Xeon).", "r²SCAN+rVV10 relaxation and vibrations of the free gas, in VASP (2 atoms): 303 s on 16 vCPUs (Intel Xeon)."]}